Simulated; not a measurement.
{"formula": "B4C", "space_group": "Cm", "property": "relaxed structure and formation energy", "method": {"name": "r²SCAN", "program": "dft", "known_error": "On alloys and other crystals with few anions or none in our tests, it missed measured formation enthalpies by 0.05 eV per atom and volumes by 1.5% on average."}, "notes": ["A learned potential took the relaxation's first steps, and DFT finished it. No distortion of lower symmetry was looked for, except any that an order of spins or orbitals brings, so the crystal may be unstable against one.", "The hull is built from a list of measured and predicted phases of these elements, in the same method. Most of those were relaxed by a learned potential and then loosely by DFT, which in a few left the potential's cell as it was.", "A label such as B1 counts that element's sites, in the structure's order.", "The relaxed crystal is itself among the listed phases, one from the Materials Project.", "The gap in r²SCAN is typically 20 to 30% too narrow, by our tests."], "structure": {"cell": {"a": 8.753, "b": 5.594, "c": 5.045, "beta": 118.8}, "sites": [["B", "2a", 0, 0, 0], ["B", "2a", 0.1852, 0, 0.6568], ["B", "2a", 0.3834, 0, 0.6312], ["B", "2a", 0.6939, 0, 0.8083], ["B", "4b", 0.0249, 0.1625, 0.324], ["B", "4b", 0.1327, 0.2568, 0.1185], ["B", "4b", 0.2509, 0.2543, 0.5141], ["B", "4b", 0.3566, 0.161, 0.304], ["C", "2a", 0.1965, 0, 0.9944], ["C", "2a", 0.5729, 0, 0.9232], ["C", "2a", 0.8177, 0, 0.701]], "relaxed_in": "r²SCAN", "before_relaxation": {"source": "a calculated one from the Alexandria database", "space_group": "Cm", "cell": {"a": 8.78, "b": 5.607, "c": 5.058, "beta": 118.83}, "sites": [["B", "2a", 0, 0, 0], ["B", "2a", 0.1851, 0, 0.6569], ["B", "2a", 0.3831, 0, 0.631], ["B", "2a", 0.6937, 0, 0.8081], ["B", "4b", 0.0248, 0.1625, 0.3241], ["B", "4b", 0.1325, 0.2566, 0.1184], ["B", "4b", 0.2507, 0.2543, 0.514], ["B", "4b", 0.3565, 0.161, 0.3039], ["C", "2a", 0.1964, 0, 0.9943], ["C", "2a", 0.5724, 0, 0.9232], ["C", "2a", 0.8178, 0, 0.7006]]}}, "values": {"formation_energy_eV_per_atom": -0.127, "energy_above_hull_meV_per_atom": 0, "cohesive_energy_eV_per_atom": 6.6, "band_gap_eV": 3.22, "gap_is_direct": false, "least_direct_gap_eV": 3.48, "density_g_per_cm3": 2.54, "volume_Å3_per_atom": 7.22, "magnetic_order": "none", "dimensions_of_bonding": 3, "is_polar": true, "nearest_neighbours_Å": {"B–C": 1.43, "B–B": 1.74}, "neighbours": {"B1 and B6": "2 C at 1.58 to 1.76 Å and 4 B at 1.75 to 1.80 Å", "B2, B3 and B7": "1 C at 1.60 to 1.66 Å and 5 B at 1.75 to 1.83 Å", "B4": "2 C at 1.43 Å (179° apart)", "B5": "6 B at 1.74 to 1.83 Å", "B8": "5 B (1 at 1.74, 2 at 1.79 and 2 at 1.80 Å) and 1 C at 1.76 Å", "C1": "6 B (1 at 1.66, 1 at 1.73 and 4 at 1.76 Å)", "C2 and C3": "4 B at 1.43 to 1.61 Å"}, "lowest_mixture_of_other_formulas": [{"formula": "B13C2", "space_group": "R-3m", "share_of_atoms": 0.923, "formation_energy_eV_per_atom": -0.092, "structure_is_from": "the Materials Project"}, {"formula": "C", "share_of_atoms": 0.077}], "energy_above_that_mixture_meV_per_atom": -42}, "measured": ["Measured on B4C (R-3m): band gap 2.09 eV (boron carbide, exact stoichiometry not stated; later revised value).", "Measured on B4C (rhombohedral, R-3m): band gap 2.1 eV (298 K, listed as direct).", "Measured on B4C (icosahedral, R-3m): band gap 2.0 eV.", "Measured on B4C (R-3m): band gap 2.09 eV (optical measurements).", "Measured on B4C (R-3m): cohesive energy 3020 kJ/mol.", "Measured on B4C (rhombohedral, R-3m): cohesive energy 6.36 eV per atom (atomization energy from thermochemical data at 298 K).", "Measured on B4C (R-3m): density 2.51 g/cm³ (over 99% pure).", "Measured on B4C (rhombohedral, R-3m): density 2.5 g/cm³.", "Measured on B4C (R-3m): density 2.52 g/cm³ (rhombohedral).", "Measured on B4C (R-3m): formation enthalpy -17.1 kcal/mol, or -0.148 eV/atom (298 K).", "Measured on B4C (R-3m): formation enthalpy -71.1 kJ/mol (298.15 K)."], "notes_on_the_results": {"notes": ["The formation energy is relative to α-rhombohedral B and graphite.", "Learned potentials relaxed some other structures of this formula and put them higher, and DFT didn't calculate them. The nearest are in space groups R-3m and P1, and are estimated to lie about 80 and 90 meV per atom higher.", "No moments survive from a start with parallel spins.", "The band gap is indirect, from the zone-boundary point k = (1, 0, 0) to the zone-boundary point k = (0, 0, 0.5). The least direct gap lies at the zone-boundary point k = (0, 0, 0.5). Here k is in the reciprocal axes of the conventional cell."]}, "run_times": {"relaxation_and_ground_state": ["The learned potential PET-MAD, first guess at the structure, which DFT may not use (15 atoms): 15 s on 4 vCPUs (AMD EPYC).", "r²SCAN single point (15 atoms, 80 k-points, spin-polarised): 14 s on 4 vCPUs (AMD EPYC).", "r²SCAN single point (15 atoms, 392 k-points): 4 s on 16 vCPUs (AMD EPYC).", "r²SCAN relaxation (15 atoms, 80 k-points, 6 steps): 17 s on 4 vCPUs (AMD EPYC).", "r²SCAN single point with band energies (15 atoms, 80 k-points, bands at 151 k-points): 4 s on 16 vCPUs (AMD EPYC).", "r²SCAN single point with band energies (15 atoms, 80 k-points, bands at 22 k-points): 4 s on 4 vCPUs (AMD EPYC).", "Together these used 5.5 vCPU-minutes."]}}